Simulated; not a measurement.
{"formula": "TlBi(SeO4)2", "space_group": "R-3", "property": "refractive index and optical absorption", "method": {"name": "r²SCAN with spin–orbit coupling, by independent particles, with the shift that would give HSE06's gap without the coupling, and without excitons, local fields or phonons", "program": "dft", "known_error": "In our tests it missed 15 measured gaps of compounds of Tl, Pb or Bi by 0.4 eV on average, mostly too low, and eight refractive indices were 4% too high."}, "notes": ["Each transition is smeared by 0.1 eV, which limits how well an onset is placed.", "The remaining notes are on the crystal's structure and ground state.", "With spin–orbit coupling a gap in r²SCAN is usually too narrow, so it needn't be nearer the real one than the gap without."], "caution": "The crystal's structure or ground state is in some doubt; see the notes after the results.", "structure": {"cell": {"a": 5.305, "c": 24.467}, "sites": [["Tl", "3a", 0, 0, 0], ["Bi", "3b", 0, 0, 0.5], ["Se", "6c", 0, 0, 0.2477], ["O", "6c", 0, 0, 0.3139], ["O", "18f", -0.0036, 0.2916, 0.2239]], "relaxed_in": "r²SCAN", "starting_structure": "a calculated one from the Alexandria database"}, "values": {"refractive_index_at_long_wavelengths": 1.95, "electronic_permittivity": 3.8, "refractive_index_at_589_nm": 2.01, "refractive_index_at_589_nm_by_polarisation": {"across c": 2.0, "along c": 2.02}, "birefringence_at_long_wavelengths": 0.018, "birefringence_at_589_nm": 0.02, "abbe_number": 23, "onset_of_direct_absorption_at_1_per_μm_eV": 4.1, "onset_above_band_gap_eV": 0.01, "onset_of_direct_absorption_at_10_per_μm_eV": 4.38, "direct_absorption_at_589_nm_per_μm": 0, "efficiency_of_an_ideal_solar_cell_0.5_μm_thick_by_direct_absorption_percent": 0.0}, "ground_state": {"method": "r²SCAN", "program": "dft", "energy_above_hull_meV_per_atom": 17, "magnetic_order": "none"}, "notes_on_the_results": {"notes": ["Every transition is moved up by 0.84 eV, which without the coupling would make the least direct gap 4.60 eV, as in HSE06. The coupling narrows r²SCAN's least direct gap by 0.51 eV, to 3.25 eV, which the shift makes 4.09 eV. It narrows r²SCAN's band gap by 0.51 eV, and the same change turns the 4.60 eV in HSE06 into 4.09 eV.", "Some polarisation reaches 1 per μm at 4.09 eV, and at 4.19 eV all of them do, a spread of 0.10 eV. By axis, it is first reached at 4.19 eV across c and 4.09 eV along c.", "Up to 11 eV, the mean ε₂, smoothed by 0.1 eV, has 6 peaks, of which the lowest in energy and the most prominent are 3.5 at 4.6 eV, 4.4 at 6.3 eV, 4.6 at 7.3 eV and 4.2 at 10.2 eV.", "Without the coupling, by the same functional and shift, absorption would reach 1 per μm at 4.64 eV, which is 0.04 eV above its band gap of 4.60 eV; the spread between polarisations would be 0.20 eV; the index at 589 nm would be 1.96; the Abbe number would be 27.9; a film's efficiency would be 0.0%.", "The remaining notes are on the crystal's structure and ground state.", "The crystal lies 17 meV per atom above another structure of this formula, one built by analogy with a form of TlBiS₂O₈, in space group C2/c.", "Without spin–orbit coupling, a wide gap in r²SCAN of an oxide of Bi is typically within about 10% of the measured edge of absorption."]}, "run_times": {"this_property": ["r²SCAN single point, 2 runs (12 atoms): 6 s (49 k-points) and 16 s (196 k-points) on 4 vCPUs (Intel Xeon).", "HSE06 single point (12 atoms, 32 k-points): 11 s on 16 vCPUs (Intel Xeon).", "r²SCAN+SOC single point with band energies (12 atoms, 49 k-points, with a search for the band edges over many further k-points): 18 s on 16 vCPUs (Intel Xeon).", "r²SCAN+SOC single point with independent-particle optics (12 atoms, 108 k-points, 2,916-point k-mesh for the optics, 190 bands): 8.8 min on 16 vCPUs (Intel Xeon).", "r²SCAN single point with independent-particle optics (12 atoms, 108 k-points, 2,916-point k-mesh for the optics, 95 bands): 88 s on 16 vCPUs (Intel Xeon).", "r²SCAN single point with independent-particle optics (12 atoms, 81 k-points, 95 bands, k·p interpolation between the k-points): 50 s on 4 vCPUs (Intel Xeon).", "Together these used 3.0 vCPU-hours."]}}